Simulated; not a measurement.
{"formula": "MnV2O4", "space_group": "Fd-3m", "property": "relaxed structure and ground state", "method": {"name": "AM05", "program": "VASP 6.6.1", "in_general": "The crystal is relaxed with density functional theory in VASP, a plane-wave PAW code, using AM05, a GGA functional, with spin. DFT starts from a learned potential's guess (PET-MAD or PET-OMat) where that lies near the starting structure, and from the starting structure too where the guess goes far. A few collinear magnetic orders are tried wherever a moment survives, and the relaxation keeps the starting symmetry unless such an order lowers it. All this is at 0 K, for perfectly ordered crystals, without zero-point energy, spin–orbit coupling, a Hubbard U or long-range dispersion forces. VASP gives the energies, forces and stresses, and our own optimiser moves the atoms and the cell, with the stress corrected for the finite cutoff.", "caveats": ["The ground state's runs didn't search the filling of the open d or f shell, so a state of lower energy, perhaps with a gap, may have been missed."]}, "structure": {"origin_choice": 2, "cell": {"a": 8.355}, "sites": [["Mn", "8a", 0.125, 0.125, 0.125], ["V", "16d", 0.5, 0.5, 0.5], ["O", "32e", 0.2608, 0.2608, 0.2608]], "relaxed_in": "AM05", "starting_structure": "a measured one from the Crystallography Open Database", "before_relaxation": {"space_group": "Fd-3m", "origin_choice": 2, "cell": {"a": 8.52}, "sites": [["Mn", "8a", 0.125, 0.125, 0.125], ["V", "16d", 0.5, 0.5, 0.5], ["O", "32e", 0.2633, 0.2633, 0.2633]]}}, "values": {"volume_Å3_per_atom": 10.41, "density_g_per_cm3": 5.03, "band_gap_eV": 0.0, "magnetic_order": "ferrimagnetic", "net_spin_moment_μB_per_formula_unit": 1.18, "largest_atomic_spin_moment_μB": 3.57}, "measured": ["Measured at an unlisted temperature: a = 8.520 Å (Comptes Rendus Hebdomadaires des Seances de l'Academie des Sciences 255, 2244, 1962; COD 9014940). The relaxed volume is 5.7% smaller. In the measured cell, the relaxed fractional coordinates put every atom within 0.04 Å of its measured place."], "notes_on_the_results": {"notes": ["Relaxed MnV₂O₄: space group Fd-3m, 14 atoms in the primitive cell, 10.41 Å³ per atom, 5.03 g/cm³", "Neighbours: Mn has 4 O at 1.97 Å [MnO₄ tetrahedron]. V has 6 O at 2.00 Å [VO₆ octahedron, angles 85 to 95°]. O has 1 Mn at 1.97 Å and 3 V at 2.00 Å. The shortest V–V distance is 2.95 Å, Mn–V 3.46 Å and Mn–Mn 3.62 Å.", "Elemental O couldn't be calculated in AM05, so there is no formation energy.", "Magnetism: undecided, since the lowest states are too close to rank with confidence. One has a net moment of 3.0 μB per formula unit, and the results here are for another, which is ferrimagnetic, with a net moment of 1.18 μB per formula unit (μ₀M = 0.189 T). Spins are parallel out to 2.95 Å, and opposed in all of the Mn–V pairs at 3.46 Å and in none of the Mn–Mn pairs at 3.62 Å. The moments within atomic spheres, whose radii are about 0.4 of each atom's shortest bond and so grow with it, are Mn 3.57, V −1.26 μB.", "This is the lowest state found from 11 collinear starts. On the structure relaxed from parallel spins, rougher runs with fewer k-points give the states these energies in meV per Mn or V atom, by the share of pairs that are opposed: this order (none of V–V at 2.97 Å, all of Mn–V at 3.48 Å and none of Mn–Mn at 3.64 Å), −122; parallel on Mn and V with the smaller V opposed, −116; 2/3 of V–V at 2.97 Å, half of Mn–V at 3.48 Å and all of Mn–Mn at 3.64 Å, −96; parallel, 0. With each relaxed and with the full k-points, this state lies 2.6 meV per Mn or V atom below the state whose large Mn and V spins are parallel. The list leaves out further states, from −103 up.", "Band gap (AM05): none, so it is a metal. The density of states at the Fermi level, averaged over about 0.1 eV, is 0.44 per eV per atom. Its spin polarisation is 62%, in favour of the minority spin. It isn't a half-metal: the majority spin has a gap of 0.49 eV, but the Fermi level lies 0.23 eV above it."]}, "run_times": {"this_calculation": ["VASP, AM05 single point, 22 runs (14 atoms, spin-polarised): from 27 s (3×3×3 k-mesh, light settings) to 10 min (7×7×7 k-mesh) on 16 vCPUs, summing to 77 min.", "VASP, AM05 single point, 3 runs (28 atoms, spin-polarised, light settings): from 1.8 min (64 k-points) to 3.2 min (54 k-points) on 32 vCPUs, summing to 7.9 min.", "The learned potential PET-OMat, finite-difference Hessian to precondition DFT's relaxation, 6 runs (14 atoms): 7 to 11 s each on 4 vCPUs (Intel Xeon), summing to 60 s.", "VASP, AM05 relaxation, 9 runs (14 atoms, spin-polarised): from 2.1 min (5×5×5 k-mesh, 3 steps) to 42 min (5×5×5 k-mesh, 8 steps) on 16 vCPUs, summing to 1.7 h.", "VASP, AM05 single point with band energies (14 atoms, 7×7×7 k-mesh, bands at 49 k-points, spin-polarised): 4.0 min on 16 vCPUs (AMD EPYC).", "Together these used 53 vCPU-hours."]}}